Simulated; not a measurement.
{"formula": "Ta3CoB7", "space_group": "Cmcm", "property": "orbital make-up of the electronic states", "method": {"name": "r²SCAN, with Löwdin's projections of the states", "program": "our DFT code", "known_error": "In our tests on 61 crystals, our DFT code and VASP agreed within 0.05 eV on a centre and 1 point on a share nine times in ten, but another choice of orbitals often changes a share by 10 to 60% of itself, and typically moves a centre by 0.1 eV, or by 0.3 for an early metal's d and 0.7 for a metal's p."}, "notes": ["Our DFT code projects the states on free atoms' orbitals, made orthogonal by Löwdin's method, and our own script averages over energy, so counts and shares are approximate.", "A shell's centre is the mean energy of the middle 80% of its filled states, over all its element's atoms, and its marks are the means around their 10% and 90% points. Its count includes its share of the bonds, so a formally empty shell has one too.", "Energies are from the Fermi level, and states are counted down to −12 eV, or −17 for Ta 5d and B 2p. A shell may have gaps between its marks, so its centre is a mean and needn't be a level. Weight in a distant band can pull a mark far out, and the centre too.", "Densities of states are of both spins, and are converged to about 5%, except beside narrow peaks and in dips. Those at the Fermi level are averaged over about 0.1 eV, so beside a steep edge they take in its tail.", "The rest of the states lies in shells that aren't named, such as most elements' outer s, or in no orbital, as between the atoms. Most metals' empty p shells aren't projected on, so their neighbours' counts and shares take in part of that weight.", "These states are calculated without spin–orbit coupling, which would split Ta 5d.", "The remaining notes are on the crystal's structure and ground state.", "r²SCAN puts the magnetic metals Cr, Fe and Co too low in energy beside many of their compounds, so one that has been made can seem unstable, most of all where that element is among its competing phases."], "structure": {"cell": {"a": 3.163, "b": 14.301, "c": 8.706}, "sites": [["Ta", "4c", 0, 0.2481, 0.25], ["Ta", "8f", 0, 0.1071, 0.5547], ["Co", "4c", 0, 0.0498, 0.25], ["B", "4c", 0, 0.4295, 0.25], ["B", "8f", 0, 0.2727, 0.5329], ["B", "8f", 0, 0.3674, 0.651], ["B", "8f", 0, 0.4858, 0.5943]], "relaxed_in": "r²SCAN", "starting_structure": "a calculated one from the Alexandria database"}, "values": {"filled_shells": {"Ta 5d": {"electrons_per_atom": 3.9, "centre_eV": -4.75, "lower_mark_eV": -10.0, "upper_mark_eV": -1.1}, "Co 3d": {"electrons_per_atom": 7.8, "centre_eV": -3.01, "lower_mark_eV": -5.9, "upper_mark_eV": -0.9}, "B 2p": {"electrons_per_atom": 2.6, "centre_eV": -6.54, "lower_mark_eV": -11.5, "upper_mark_eV": -3.1}}, "states_at_the_fermi_level_per_eV_per_atom": 0.34, "mean_states_per_eV_per_atom_in_ranges_from_the_fermi_level": {"−1.5 to 0 eV": 0.25, "−0.3 to 0 eV": 0.26, "0 to 0.3 eV": 0.35, "0 to 1.5 eV": 0.35}, "shares_at_the_fermi_level_percent": {"Ta 5d": 41, "Co 3d": 29, "B 2p": 25, "the rest": 5}, "states_at_the_fermi_level_per_eV_per_atom_of_its_element": {"Ta 5d": 0.52, "Co 3d": 1.08, "B 2p": 0.13}}, "ground_state": {"method": "r²SCAN", "program": "our DFT code", "energy_above_hull_meV_per_atom": 79, "magnetic_order": "none"}, "notes_on_the_results": {"notes": ["Within 1.5 eV of the Fermi level the density of states, per eV and atom and averaged over about 0.1 eV, is highest (0.39) at +1.25 eV. Within 1.5 eV of the Fermi level it is lowest (0.17) at −0.55 eV."]}, "run_times": {"this_property": ["Our DFT code, r²SCAN single point with density of states (22 atoms, 576 k-points, 3,528-point k-mesh for the density of states): 69 s on 16 vCPUs (AMD EPYC)."]}}